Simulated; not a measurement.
{"formula": "LaYO3", "space_group": "P2_1/m", "property": "spin–orbit splittings at the band edges", "method": {"name": "r²SCAN with spin–orbit coupling", "program": "dft", "known_error": "In our tests on 11 semiconductors with no atom heavier than tellurium, r²SCAN's split-off energies were typically 5% under the measured ones (in Carrier and Wei, arXiv:cond-mat/0403409), while its gaps are usually too narrow, and its spin splittings have had only one test against measurement (Sakano et al., arXiv:1205.3005)."}, "notes": ["The bands, and so the gap, were made self-consistent with spin–orbit coupling, with no atom moved.", "The crystal has an inversion, which with time reversal keeps every level twofold, so no band's spins are split.", "Coordinates of k are in the reciprocal axes of the conventional cell.", "The remaining notes are on the crystal's structure and ground state.", "The gap in r²SCAN is typically 20 to 30% too narrow, by our tests."], "caution": "The crystal's structure or ground state is in some doubt; see the notes after the results.", "structure": {"cell": {"a": 5.818, "b": 3.965, "c": 8.258, "beta": 100.87}, "sites": [["La", "2e", 0.2248, 0.25, 0.3928], ["Y", "2e", 0.3946, 0.25, 0.833], ["O", "2e", 0.0651, 0.25, 0.6587], ["O", "2e", 0.4341, 0.25, 0.1156], ["O", "2e", 0.5532, 0.25, 0.6183]], "relaxed_in": "r²SCAN", "starting_structure": "a calculated one from the Alexandria database"}, "values": {"r²SCAN_gap_without_the_coupling_eV": 3.24, "r²SCAN_gap_with_the_coupling_eV": 3.23, "valence_top_at": "near k = (0.5, 0.19, −0.5)", "conduction_bottom_at": "Γ", "valence_spin_splitting_meV": 0, "valence_spin_splitting_coefficient_α_eV_Å": 0, "conduction_spin_splitting_meV": 0, "conduction_spin_splitting_coefficient_α_eV_Å": 0}, "ground_state": {"method": "r²SCAN", "program": "dft", "energy_above_hull_meV_per_atom": 97, "magnetic_order": "none"}, "notes_on_the_results": {"notes": ["Without the coupling, neither edge is a threefold level that lies clear of the other bands, so no split-off energy is given.", "The remaining notes are on the crystal's structure and ground state.", "Another structure of this formula, one from the Materials Project in space group Pnma, lies 81 meV per atom below the crystal."]}, "run_times": {"this_property": ["r²SCAN+SOC single point with band energies (10 atoms, 48 k-points, with a search for the band edges over many further k-points): 10 s on 16 vCPUs (AMD EPYC)."]}}